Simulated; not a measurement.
{"formula": "MgPd4In", "space_group": "Cmmm", "property": "plasma frequency and Fermi velocity", "method": {"name": "r²SCAN", "program": "The DFT code and BoltzTraP2 26.3.1", "known_error": "In our tests on 28 metals, its plasma frequencies missed the measured ones by 13% in the median and were mostly too high, most of all in the magnets Fe and FeSn, at 1.7 and 2.6 times the measured."}, "notes": ["BoltzTraP2 interpolated the bands from 910 irreducible k-points. The sums over the Fermi surface are at 300 K, without spin–orbit coupling. The plasma frequency is Drude's, unscreened. All electrons are taken to have one mean free path λ, which isn't calculated. Correlations that make electrons heavier are left out."], "values": {"plasma_frequency_eV": 6.41, "rms_fermi_velocity_1e5_m_per_s": 8.55, "resistivity_times_mean_free_path_1e-16_ohm_m2": 11.0, "lowest_plasma_frequency_eV": 6.16, "highest_plasma_frequency_eV": 6.86, "resistivity_times_mean_free_path_along_best_axis_1e-16_ohm_m2": 9.81, "resistivity_times_mean_free_path_along_worst_axis_1e-16_ohm_m2": 11.8}, "structure": {"cell": {"a": 4.324, "b": 10.216, "c": 4.323}, "sites": [["Mg", "2a", 0, 0, 0], ["Pd", "4i", 0, 0.3386, 0], ["Pd", "4j", 0, 0.1621, 0.5], ["In", "2c", 0.5, 0, 0.5]], "relaxed_in": "r²SCAN", "starting_structure": "a calculated one from the Alexandria database"}, "ground_state": {"method": "r²SCAN", "program": "dft", "energy_above_hull_meV_per_atom": 70, "magnetic_order": "none"}, "notes_on_the_results": {"notes": ["The plasma frequency is 6.86 eV along b, 6.17 along c and 6.16 along a, with a root mean square of 6.41. On their own k-mesh, these sums have 0.34 states per eV and atom at the Fermi level.", "The resistivity times λ is 9.81 × 10⁻¹⁶ Ω m² along b, 11.5 along a and 11.8 along c, with a harmonic mean of 11.0."]}, "run_times": {"this_property": ["r²SCAN single point with band energies, 3 runs (6 atoms, 504 k-points): from 22 s (bands at 150 k-points) to 36 s (bands at 320 k-points) on 4 vCPUs (Intel Xeon), summing to 92 s.", "r²SCAN single point with band energies, 2 runs (6 atoms, 504 k-points): 8 s (bands at 348 k-points) and 13 s (bands at 910 k-points) on 16 vCPUs (AMD EPYC).", "BoltzTraP2, band interpolation and Boltzmann transport, 3 runs (6 atoms): from 10 s (4 bands, 150 irreducible k-points) to 20 s (5 bands, 910 irreducible k-points) on 4 vCPUs (Intel Xeon), summing to 40 s.", "Together these used 14 vCPU-minutes."]}}